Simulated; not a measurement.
{"step": "SiBr(CH3)3* → SiBr(CH3)2* + CH3*", "face": "W(110)", "about": "Part of a network of reactions for the thermal atomic layer deposition of W on itself. The slab was cut from the crystal at rev-vdW-DF2's lattice (a = 3.172 Å), and is 6.7 Å thick, with its lowest 50% of atoms held. In rev-vdW-DF2's tests of this slab with Cl, CO and an adatom, a finer k-mesh than the energies' moved an energy of adsorption by up to 0.04 eV (2.1%), a wider cell (where the site was the same) by 0.010 eV (0.5%), and more held layers by 0.02 eV (0.8%), where the percentages are of those energies' mean size.", "method": "Plane-wave PAW DFT in our DFT code. rev-vdW-DF2 made the structures and vibrations, from starts that learned potentials proposed, and r²SCAN+rVV10, optB88-vdW and RPBE are single points on those structures. optB88-vdW is close kin to rev-vdW-DF2, so their agreement shows little, and RPBE has no dispersion, so it binds large fragments too weakly. A star marks what is adsorbed. Each fragment is alone in its cell on a clean face, where a film that grows is crowded and rough. Energies are electronic, with no zero-point energy unless they say so. The slab is W64, with its lowest 32 atoms held, in a cell of 1.14 nm² by 27.5 Å, with a dipole correction. Its k-mesh is 3×3 for structures and 3×3 for energies, which are extrapolated from a Gaussian smearing of 0.2 eV. Each energy had a search for lower electronic states. rev-vdW-DF2's also tested for a magnet, and the other methods have spin only where it found one. Wavenumbers are with the slab held still, so by the reduced mass the stretch of a bond to one of its atoms is too low, by up to about half where that atom is much the lighter. Reactants and products are each at their lowest found, and apart, from runs that aren't among those timed here. For a metal complex that any cycle doses, a whole silane, H2, O2, O3 and N2O, that is only among the forms in which it lands from the gas. Free molecules and solids were relaxed in rev-vdW-DF2 too, in cells and meshes of their own, and each method has one cutoff for them and the slab. Atoms count as bonded within 1.22 times the sum of their covalent radii plus 0.1 Å, and hollows of different stacking aren't told apart.", "search": "The learned potential PET-MAD began 36 scans and 80 guesses with the bonds half made, and refined the lowest. Another learned potential climbed from 32 copies of the lowest tops. DFT tried 5 of the lowest paths, and a lower one may exist. Moves between sites and conformers are taken to be faster than the step. One calculator jumped between all these structures, which is the likely cause of any warning on its trajectory's energy.", "known_errors": ["Against 15 barriers of small molecules on Ru, Rh, Ir and NiAl, derived from measurements (three are those of functionals that match molecular beams, one of them RPBE), the mean absolute error was 0.41 eV (46% of the mean size) in rev-vdW-DF2, 0.50 (55%) in r²SCAN+rVV10, 0.35 (39%) in optB88-vdW and 0.16 (18%) in RPBE. On average rev-vdW-DF2 put the 7 from the gas 0.56 eV (77%) too low, the 5 splittings on the surface 0.29 eV (31%) too low and the 3 recombinations 0.28 eV (22%) too high. In rev-vdW-DF2, 29 differences between them of over 0.2 eV (0.87 on average) were 58% off, and 86% had the right sign. So rev-vdW-DF2 missed our pass mark (0.2 eV and 25%, with differences under 50% off and 85% right in sign). RPBE met it. Trends between faces are barely tested. No measured case had a halogen, a precursor or a large ligand, or was on Mo or a silicide.", "A random 162 steps were searched again on PET-MAD alone, about three times as hard and from another seed. In rev-vdW-DF2 its top was over 0.1 eV lower (about 14% of a typical barrier) in 24, and that much higher in 11. Only 10 of the lower ones were converged saddles that lead to the products, and those were at most 0.5 eV lower.", "As a test of the program alone, VASP made r²SCAN+rVV10 single points on the same structures for 1099 steps of smaller fragments without spin. Its barriers differed from our DFT code's by a mean 0.004 eV (0.6% of their mean size), and by at most 0.03."], "outcome": "On the lowest proposed path DFT couldn't converge this step's saddle, so the barrier is only an estimate, which may be too high or too low. The top is no stationary point: DFT relaxed it with its reacting coordinates held where PET-MAD's path was highest, and with springs on any other bond within the adsorbate that was about to part. Its distances from the slab were held too, as a first relaxation slid away from that point or was otherwise unsound. ", "reaction_energy_eV": {"rev-vdW-DF2": 0.88, "r²SCAN+rVV10": 0.87, "optB88-vdW": 1.02, "RPBE": 1.54, "range": "0.67 eV, 62% of their mean size (0.15 eV without RPBE)", "signs": "agree"}, "in_rev-vdW-DF2": {"apart": {"SiBr(CH3)3*": "Br to 1 W", "CH3*": "C to 3 W", "SiBr(CH3)2*": "Br to 3 W"}, "at_the_top": {"bonds_to_the_slab_Å": {"Br14–W(s)": [2.72, 2.88]}, "own_bonds_Å": {"C1–Si5": 1.98, "Si5–C6": 1.87, "Si5–C10": 1.86, "Si5–Br14": 2.36}, "bader_charge_e": -0.09, "bader_charges_e": {"C1": -0.69, "Si5": 2.56, "C6": -0.71, "C10": -0.78, "Br14": -0.64}, "work_function_eV": {"clean": 5.02, "with_it": 3.76}, "d_band_centre_of_the_bonded_atoms_when_clean_eV": 0.0, "largest_move_of_a_slab_atom_Å": 0.11, "wavenumbers_cm-1": "31i 29 39 56 79 107 132 163 171 190 194 202 224 285 335 512 643 652 670 709 745 791 813 825 1170 1231 1246 1331 1359 1389 1404 1410 1414 2746 2821 2911 2934 2937 3006 3019 3020 3043"}}, "notes": ["SiBr(CH3)3* is taken as it lands from the gas, with no full bond from its Si to the slab. A form with one may be much lower, and may be the one in which it lands on another face.", "Past the top further bonds part, to give Si(CH3)2* + CH3* + Br*, so the path doesn't end at the equation's products, and any backward rate follows only from detailed balance. ", "In rev-vdW-DF2, r²SCAN+rVV10, optB88-vdW, RPBE the top lies below the reactants or the products, so the barrier is only the rise to the higher of those."], "run_times": ["a search for a fragment's poses with the learned potential PET-MAD (78 atoms): 536 s on 16 vCPUs (AMD EPYC).", "a search for a step's saddles with the learned potential PET-MAD (78 atoms): 2,759 s on 16 vCPUs (Intel Xeon).", "rev-vdW-DF2 search for a saddle and its ends in our DFT code, with the learned potential PET-MAD choosing the steps, 3 runs (78 atoms): 2,030 to 14,067 s each on 16 vCPUs (AMD EPYC, Intel Xeon).", "rev-vdW-DF2 relaxation of a slab in our DFT code (64 atoms): 78 s on 16 vCPUs (Intel Xeon).", "rev-vdW-DF2 single point on a slab in our DFT code, with a search for lower electronic states, 3 runs (64 to 78 atoms): 57 to 329 s each on 16 vCPUs (AMD EPYC, Intel Xeon).", "r²SCAN+rVV10 single point on a slab in our DFT code, with a search for lower electronic states, 2 runs (64 to 78 atoms): 232 to 399 s each on 16 vCPUs (Intel Xeon).", "optB88-vdW single point on a slab in our DFT code, with a search for lower electronic states, 2 runs (64 to 78 atoms): 48 to 149 s each on 16 vCPUs (AMD EPYC, Intel Xeon).", "RPBE single point on a slab in our DFT code, with a search for lower electronic states, 2 runs (64 to 78 atoms): 45 to 58 s each on 16 vCPUs (AMD EPYC, Intel Xeon).", "searches for saddles and their ends with a learned potential, and not DFT (78 atoms): 21 s on one shared H100.", "rev-vdW-DF2 relaxation of a held top in our DFT code, with the learned potential PET-MAD choosing the steps (78 atoms): 206 s on 16 vCPUs (Intel Xeon).", "rev-vdW-DF2 force constants of an adsorbate by finite differences in our DFT code, 3 runs (78 atoms): 830 to 1,462 s each on 16 vCPUs (AMD EPYC)."]}